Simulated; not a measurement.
{"formula": "FeHP2O7", "space_group": "P2_1/c", "property": "refractive index and optical absorption", "method": {"name": "r²SCAN+U by independent particles, moved to HSE06's gap, without excitons, local fields, phonons or spin–orbit coupling", "program": "dft", "known_error": "We have no test on magnets, and in our tests on 54 other crystals with direct gaps over 1.2 eV, it missed the refractive index measured below the gap by 3% on average."}, "notes": ["In a magnet one shift for all transitions is crude, and those within an ion's own shell, which colour many such crystals, are missing.", "The onsets share the error of HSE06's gap. In our tests on 44 magnetic insulators of 3d metals, HSE06 missed the measured gap, mostly an edge of absorption, by 0.7 eV on average, and was usually too wide.", "The remaining notes are on the crystal's structure and ground state.", "In our tests on oxides, the gap in r²SCAN with a U missed measured ones by 0.5 eV on average, and was about as often too wide as too narrow.", "r²SCAN+U can choose the wrong magnetic order, or give one to a crystal that really has none."], "values": {"refractive_index_at_long_wavelengths": 1.7, "electronic_permittivity": 2.91, "refractive_index_at_589_nm": 1.74, "refractive_index_at_589_nm_by_polarisation": {"at 12° from c": 1.72, "along b": 1.73, "at 47° from a": 1.77}, "birefringence_at_long_wavelengths": 0.048, "birefringence_at_589_nm": 0.052, "abbe_number": 26, "onset_of_direct_absorption_at_1_per_μm_eV": 4.07, "onset_above_band_gap_eV": 0.0, "onset_of_direct_absorption_at_10_per_μm_eV": 4.32, "direct_absorption_at_589_nm_per_μm": 0, "efficiency_of_an_ideal_solar_cell_0.5_μm_thick_by_direct_absorption_percent": 0.0}, "structure": {"cell": {"a": 7.409, "b": 8.307, "c": 9.828, "beta": 124.71}, "sites": [["Fe", "4e", 0.0457, 0.1977, 0.0225], ["H", "4e", 0.3839, 0.1173, 0.4943], ["P", "4e", 0.061, 0.5096, 0.2388], ["P", "4e", 0.4247, 0.7175, 0.3054], ["O", "4e", 0.0032, 0.5036, 0.3664], ["O", "4e", 0.0718, 0.1592, 0.6887], ["O", "4e", 0.0896, 0.1208, 0.4057], ["O", "4e", 0.2699, 0.7303, 0.6285], ["O", "4e", 0.3053, 0.5794, 0.3389], ["O", "4e", 0.36, 0.1511, 0.1503], ["O", "4e", 0.4607, 0.6449, 0.9262]], "relaxed_in": "r²SCAN+U (U = 2.5 eV on Fe)", "starting_structure": "a calculated one from the Materials Project"}, "ground_state": {"method": "r²SCAN+U", "program": "dft", "energy_above_hull_meV_per_atom": 6, "magnetic_order": "antiferromagnetic"}, "notes_on_the_results": {"notes": ["Every transition is moved up by 1.14 eV, which makes the least direct gap 4.07 eV, as in HSE06. That is also its band gap.", "The transition across r²SCAN+U's least direct gap is weak: its Kane energy 2|p|²/m is 0.11 eV, as a mean over polarisations. That is summed over the 4 transitions within about 0.03 eV of the lowest. No transition at that point up to 3.0 eV higher has a mean Kane energy of 1 eV.", "Some polarisation reaches 1 per μm at 4.07 eV, and at 4.20 eV all of them do, a spread of 0.13 eV. The first polarisation lies at 3° from c and the last nearly perpendicular to the bc plane, 83° apart.", "Up to 11 eV, the mean ε₂, smoothed by 0.1 eV, has peaks of 1.7 at 4.6 eV, 1.8 at 5.1 eV and 1.6 at 6.1 eV.", "The remaining notes are on the crystal's structure and ground state.", "The crystal lies 6 meV per atom above another structure of this formula, one from the Materials Project in space group P2_1/c too but with its atoms arranged differently."]}, "run_times": {"this_property": ["HSE06 single point with band energies (88 atoms, 6 k-points, bands at 3 k-points, spin-polarised): 72 s on 32 vCPUs (AMD EPYC).", "r²SCAN+U single point with independent-particle optics (88 atoms, 48 k-points, 544 bands, k·p interpolation between the k-points, spin-polarised): 6.6 min on 16 vCPUs (AMD EPYC).", "r²SCAN+U single point with independent-particle optics (88 atoms, 48 k-points, 1 k-point for the optics, 167 empty bands, spin-polarised): 2.8 min on 16 vCPUs (AMD EPYC).", "Together these used 3.1 vCPU-hours."]}}